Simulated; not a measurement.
{"formula": "GaOCl", "space_group": "Pmmn", "property": "refractive index and optical absorption", "method": {"name": "r²SCAN+rVV10 by independent particles, moved to HSE06's gap, without excitons, local fields, phonons or spin–orbit coupling", "program": "dft", "known_error": "In our tests on 54 crystals with direct gaps over 1.2 eV, it missed the refractive index measured below the gap by 3% on average, while Abbe numbers were about a quarter too high, and absorption near the edge was often only half the measured."}, "notes": ["Local fields would lower the index and the absorption most for light polarised perpendicular to its layers. In our tests on four layered semiconductors, that index less the one within the layers was 0.2 to 0.6 too high, so a large birefringence may be half the real one, and a small one many times too small or of the wrong sign.", "The remaining notes are on the crystal's structure and ground state.", "The gap in r²SCAN+rVV10 is typically 20 to 30% too narrow, by our tests."], "structure": {"origin_choice": 2, "cell": {"a": 3.245, "b": 3.725, "c": 7.871}, "sites": [["Ga", "2a", 0.25, 0.25, 0.1141], ["O", "2b", 0.25, 0.75, 0.0497], ["Cl", "2b", 0.25, 0.75, 0.6722]], "relaxed_in": "r²SCAN+rVV10", "starting_structure": "a calculated one from the Alexandria database"}, "values": {"refractive_index_at_long_wavelengths": 1.86, "electronic_permittivity": 3.45, "refractive_index_at_589_nm": 1.88, "refractive_index_at_589_nm_by_polarisation": {"along a": 1.94, "along b": 1.81, "along c": 1.9}, "birefringence_at_long_wavelengths": 0.126, "birefringence_at_589_nm": 0.135, "abbe_number": 45, "onset_of_direct_absorption_at_1_per_μm_eV": 5.62, "onset_above_band_gap_eV": 0.27, "onset_of_direct_absorption_at_10_per_μm_eV": 6.14, "direct_absorption_at_589_nm_per_μm": 0, "efficiency_of_an_ideal_solar_cell_0.5_μm_thick_by_direct_absorption_percent": 0.0}, "ground_state": {"method": "r²SCAN+rVV10", "program": "dft", "energy_above_hull_meV_per_atom": 4, "magnetic_order": "none"}, "notes_on_the_results": {"notes": ["Every transition is moved up by 0.90 eV, which makes the least direct gap 5.55 eV, as in HSE06. The band gap in HSE06 is 5.35 eV, and without phonons nothing is absorbed between the two.", "The transition across r²SCAN+rVV10's least direct gap, at Γ, is allowed: its Kane energy 2|p|²/m is 1.94 eV, as a mean over polarisations (0.00 along a, 5.8 along b and 0.00 along c). Another strong transition lies only 0.12 eV higher, and isn't counted.", "Some polarisation reaches 1 per μm at 5.56 eV, and at 5.66 eV all of them do, a spread of 0.10 eV. By axis, it is first reached at 5.65 eV along a, 5.56 eV along b and 5.66 eV along c.", "Up to 13 eV, the mean ε₂, smoothed by 0.1 eV, has peaks of 3.7 at 8.2 eV, 6.4 at 10.2 eV, 4.7 at 11.2 eV and 5.0 at 12.2 eV.", "The onsets share the error of HSE06's gap. In our tests on crystals other than halides to which it gave 4 to 6 eV, HSE06 missed 14 measured band gaps by 0.4 eV on average, nearly always too narrow, and 28 edges of absorption by as much, either way."]}, "run_times": {"this_property": ["HSE06 single point with band energies (6 atoms, 64 k-points, bands at 2 k-points): 6 s on 16 vCPUs (AMD EPYC).", "r²SCAN+rVV10 single point with independent-particle optics (6 atoms, 168 k-points, 84-point k-mesh for the optics, 47 bands, k·p interpolation between the k-points): 25 s on 4 vCPUs (Intel Xeon).", "r²SCAN+rVV10 single point with independent-particle optics (6 atoms, 168 k-points, 1 k-point for the optics, 13 empty bands): 11 s on 4 vCPUs (Intel Xeon).", "Together these used 4.0 vCPU-minutes."]}}